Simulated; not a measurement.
{"formula": "CuGeON", "space_group": "Pmc2_1", "property": "Bader charges", "method": {"name": "r²SCAN, with Bader's analysis of the density", "program": "our DFT code", "known_error": "In our tests on over 100 crystals, our DFT code's and VASP's mean charges of an element differed by 0.01 e in the median, and by about 0.3 e at most, in perchlorates, where our DFT code's match a calculation with all the electrons."}, "notes": ["A Bader charge is not an oxidation state: in a salt it's usually smaller, and in an alloy it also counts how the atoms share the space.", "Our own script averages the atoms' charges, and gives any maximum of the density on a bond between two like atoms of a non-metal or metalloid to those atoms.", "The remaining notes are on the crystal's structure and ground state.", "r²SCAN puts Cu's and Ag's filled d levels too high, so such a compound's gap is typically 0.6 to 1.1 eV too narrow, and can close."], "structure": {"cell": {"a": 3.066, "b": 6.745, "c": 5.1}, "sites": [["Cu", "2a", 0, 0.0112, 0], ["Ge", "2b", 0.5, 0.3512, 0.3187], ["O", "2b", 0.5, 0.4207, 0.6531], ["N", "2a", 0, 0.2054, 0.2626]], "relaxed_in": "r²SCAN", "starting_structure": "a calculated one from the Open Quantum Materials Database"}, "values": {"mean_charges_e": {"Cu": 0.51, "Ge": 2.32, "O": -1.3, "N": -1.52}, "mean_basin_volumes_Å3": {"Cu": 16.1, "Ge": 8.2, "O": 15.5, "N": 12.9}}, "ground_state": {"method": "r²SCAN", "program": "our DFT code", "energy_above_hull_meV_per_atom": 102, "magnetic_order": "none"}, "run_times": {"this_property": ["Our DFT code, r²SCAN single point with Bader charges (8 atoms, 360 k-points): 19 s on 4 vCPUs (AMD EPYC)."]}}